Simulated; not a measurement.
{"formula": "YCu6O8Cl", "space_group": "Fm-3m", "property": "optical response and colour of a metal", "method": {"name": "r²SCAN", "program": "dft", "known_error": "In our tests on 21 metals, its reflectance near 633 nm missed the measured one by 4 percentage points in the median, but by 19 to 28 in copper, TiN and AuAl₂, and in an earlier test by 38 in VN."}, "notes": ["The spectrum is that of independent particles, without local fields or spin–orbit coupling. The free electrons' damping isn't calculated, but taken as 0.1 eV. The transitions between bands are smeared by 0.1 eV, and their lifetimes, which would smooth peaks and dips, are left out.", "A reflectance is a flat surface's at normal incidence, and the colour is that of its mirror reflection in daylight. They and ε are means over polarisations. The film is free-standing and has that mean ε, and the sunlight is AM1.5G. The sphere is far smaller than the wavelength, and a value for a range is a mean over photon energy.", "The lowest plasmon is taken as the first energy at which ε₁ rises through zero with an ε₂ under 2, or under 5 if that zero is sharp. The strongest peak of energy loss can lie far higher. Over 8 eV ε₁ often grazes zero, so the plasmon can be many eV wide, and another zero could have counted. Its energy hasn't been tested against measurement.", "The remaining notes are on the crystal's structure and ground state.", "Without a U, r²SCAN can turn an insulating oxide or halide with moments into a metal.", "r²SCAN can give a metal moments that are too large, or that the real one lacks, and can choose the wrong order."], "caution": "Some of these results are doubtful; see the notes after them.", "values": {"unscreened_plasma_energy_of_free_electrons_eV": 1.34, "polarisation_of_plasmon_and_onset": "in the direction in which the crystal conducts best", "lowest_plasmon_eV": 12.32, "interband_onset_eV": null, "reflectance_percent": {"450 nm": 27, "550 nm": 25, "633 nm": 27, "650 nm": 28}, "permittivity_at_633_nm": {"ε1": 3.6, "ε2": 6.0}, "interband_ε2": {"0.5 eV": 14, "0.75 eV": 11, "1 eV": 6.4, "1.25 eV": 3.5, "1.5 eV": 4.7, "2 eV": 5.5, "3 eV": 4.9, "5 eV": 1.9}, "colour_CIELAB": {"L*": 57, "a*": 0, "b*": -2, "C*": 2}, "sunlight_absorbed_by_an_opaque_piece_percent": 73, "daylight_through_a_10_nm_film_percent": 58, "width_of_hyperbolic_range_eV": null, "absorption_of_a_small_sphere_in_water_um2_per_um3": {"400 to 700 nm": 19, "700 to 1350 nm": 7.8}, "mean_interband_ε2_from_800_to_2500_nm": 7.4}, "structure": {"cell": {"a": 9.177}, "sites": [["Y", "4a", 0, 0, 0], ["Cu", "24d", 0, 0.25, 0.25], ["Cl", "4b", 0.5, 0.5, 0.5], ["O", "32f", 0.1446, 0.1446, 0.1446]], "relaxed_in": "r²SCAN", "starting_structure": "a calculated one from the Materials Project"}, "ground_state": {"method": "r²SCAN", "program": "dft", "energy_above_hull_meV_per_atom": 0, "magnetic_order": "ferrimagnetic"}, "notes_on_the_results": {"notes": ["The free electrons' plasma energy is 1.34 eV (1.7 at 45° from b, 1.2 at 45° from a and 1.1 along c). The plasmon is given for light polarised in the direction in which the crystal conducts best. That polarisation's ε₁ first rises through zero at 0.33 eV, but with an ε₂ of 22 that is too damped to count as a plasmon. The lowest zero that is sharp, or has little loss, is the plasmon at 12.32 eV.", "Up to 8 eV, the mean ε₂ of the transitions between bands has local peaks of 14 at 0.5 eV, 6.5 at 1.8 eV, 3.2 at 5.7 eV and 3.1 at 6.6 eV. For light polarised in the direction in which the crystal conducts best, the ε₂ of the transitions between bands is already over 1 at 0.3 eV, the lowest energy that is looked at, so no onset is given. But it falls under 1 higher up. Counting only energies below 5 eV, it stays there longest from 4.20 eV, and that stretch ends at 4.72 eV. A clear window, in which it stays under 1 just above the plasmon, is looked for only where the plasmon lies under 5 eV.", "At 633 nm, depending on the polarisation, the reflectance runs from 25 to 32%, a contrast of 6 points by the unrounded values.", "Between 0.5 and 5 eV, a small sphere of it in water absorbs with its most prominent peak at 3.48 eV, where its cross-section for each volume is 40 μm² per μm³ and ε is 0.54 + 3.5i for the polarisation that absorbs most. The sphere's plasmon needs ε₁ near −3.5 and a small ε₂.", "From 0.99 eV to 1.15 eV, ε₁ is negative for one polarisation and positive for another, and that is the widest of several such stretches. But to count as hyperbolic it has to be larger in size than ε₂ in both, and no such range is 0.05 eV wide. Within that stretch it comes nearest at 1.08 eV, where ε is −0.98 + 7.4i at 45° from b and 4.3 + 4.3i along c.", "r²SCAN puts the filled d bands of Cu too high, so any transitions from them begin too low, in a true metal by some tenths of an eV. These are the figures of the magnetic order that is given, and can change much with that order. The plasma energy and colour can be far off if the moments are false. Its magnetic order, with its orbitals, has less symmetry than the structure, and so adds to any difference between polarisations. Domains, or warmth, would average that part out.", "The order of its spins splits polarisations that the structure makes alike, so its contrast between polarisations and any hyperbolic range may owe something to that order, and aren't given as values.", "The remaining notes are on the crystal's structure and ground state.", "In its magnetic order, a distortion strains the crystal by up to 0.4% and shifts atoms by up to 0.03 Å, which is averaged out in the structure that is given."]}, "run_times": {"this_property": ["r²SCAN single point with independent-particle optics (16 atoms, 8×8×8 k-mesh, 68 empty bands, spin-polarised): 49 min on 16 vCPUs (AMD EPYC)."]}}